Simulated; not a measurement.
{"formula": "KSnP", "space_group": "P6_3mc", "property": "refractive index and optical absorption", "method": {"name": "r²SCAN+rVV10 by independent particles, moved to HSE06's gap, without excitons, local fields, phonons or spin–orbit coupling", "program": "dft", "known_error": "In our tests on 54 crystals with direct gaps over 1.2 eV, it missed the refractive index measured below the gap by 3% on average, while Abbe numbers were about a quarter too high, and absorption near the edge was often only half the measured."}, "notes": ["The onsets share the error of HSE06's gap. In our tests on 150 semiconductors to which it gave 1 to 4 eV, HSE06 missed the measured gap by 0.3 eV on average, and was up to about 1 eV too narrow in ionic ones.", "The remaining notes are on the crystal's structure and ground state.", "The gap in r²SCAN+rVV10 is typically 20 to 30% too narrow, by our tests."], "caution": "Some of these results are doubtful; see the notes after them.", "values": {"refractive_index_at_long_wavelengths": 2.86, "electronic_permittivity": 8.17, "refractive_index_at_589_nm": 3.42, "refractive_index_at_589_nm_by_polarisation": {"across c": 3.57, "along c": 3.1}, "birefringence_at_long_wavelengths": 0.356, "birefringence_at_589_nm": 0.476, "abbe_number": null, "onset_of_direct_absorption_at_1_per_μm_eV": 1.87, "onset_above_band_gap_eV": 0.41, "onset_of_direct_absorption_at_10_per_μm_eV": 2.5, "direct_absorption_at_589_nm_per_μm": 1.5, "efficiency_of_an_ideal_solar_cell_0.5_μm_thick_by_direct_absorption_percent": 21.8}, "structure": {"cell": {"a": 3.99, "c": 12.649}, "sites": [["K", "2b", "1/3", "2/3", 0], ["Sn", "2a", 0, 0, 0.2247], ["P", "2b", "1/3", "2/3", 0.3246]], "relaxed_in": "r²SCAN+rVV10", "starting_structure": "a calculated one, made by putting other elements into a structure from the Materials Project or the Crystallography Open Database and relaxing it with the learned potential PET-OMat"}, "ground_state": {"method": "r²SCAN+rVV10", "program": "dft", "energy_above_hull_meV_per_atom": 0, "magnetic_order": "none"}, "notes_on_the_results": {"notes": ["Every transition is moved up by 0.25 eV, which makes the least direct gap 1.52 eV, as in HSE06. The band gap in HSE06 is 1.46 eV, and without phonons nothing is absorbed between the two.", "The transition across r²SCAN+rVV10's least direct gap, at Γ, is allowed: its Kane energy 2|p|²/m is 1.86 eV, as a mean over polarisations (0.00 across c and 5.6 along c).", "Direct absorption that is under 1 per μm, but can still matter in a thick piece, begins at the least direct gap of 1.52 eV.", "Some polarisation reaches 1 per μm at 1.56 eV, and at 2.19 eV all of them do, a spread of 0.63 eV. By axis, it is first reached at 2.19 eV across c and 1.56 eV along c.", "Up to 9 eV, the mean ε₂, smoothed by 0.1 eV, has peaks of 16 at 3.5 eV, 16 at 3.9 eV and 12 at 5.2 eV.", "Light of 589 nm lies above the direct gap, so the index there is the real part of a complex one, which we haven't tested and which can change fast with the wavelength. The mean index rises by 0.5857 from 656 to 486 nm, for an Abbe number of 4.1, which doesn't count, since the crystal absorbs at or near those wavelengths.", "Sunlight (AM1.5G) offers 30.5 mA/cm² above the band gap of 1.46 eV, of which a film 500 nm thick on a mirror, with no reflection at its front, absorbs 20.5 by direct transitions. With only the radiative loss of a perfect absorber with that gap, a film's efficiency would be 21.8%."]}, "run_times": {"this_property": ["HSE06 single point with band energies (6 atoms, 147 k-points, bands at 4 k-points): 40 s on 16 vCPUs (Intel Xeon).", "r²SCAN+rVV10 single point with independent-particle optics (6 atoms, 147 k-points, 60 bands, k·p interpolation between the k-points): 29 s on 4 vCPUs (Intel Xeon).", "r²SCAN+rVV10 single point with independent-particle optics (6 atoms, 147 k-points, 1 k-point for the optics, 11 empty bands): 19 s on 4 vCPUs (Intel Xeon).", "Together these used 14 vCPU-minutes."]}}